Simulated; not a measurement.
{"formula": "AgCuGeF6", "space_group": "P-31c", "property": "dielectric response", "method": {"name": "r²SCAN perturbation theory, at 0 K", "program": "dft", "known_error": "In our tests against measurements, in r²SCAN, electronic permittivities were typically 5% off (81 crystals)."}, "notes": ["HSE06, or a U, can also open a gap in a crystal that is really a metal, and an insulator's response then doesn't apply to it.", "The remaining notes are on the crystal's structure and ground state.", "r²SCAN puts Cu's and Ag's filled d levels too high, so such a compound's gap is typically 1 to 2 eV too narrow, and can close."], "caution": "Some of these results are doubtful; see the notes after them.", "structure": {"cell": {"a": 5.477, "c": 9.593}, "sites": [["Ag", "2b", 0, 0, 0], ["Cu", "2c", "1/3", "2/3", 0.25], ["Ge", "2d", "2/3", "1/3", 0.25], ["F", "12i", 0.0566, 0.3994, 0.6431]], "relaxed_in": "r²SCAN", "starting_structure": "a calculated one from the Alexandria database"}, "values": {"static_permittivity": null, "electronic_permittivity": null, "ionic_permittivity": null, "refractive_index": null, "principal_refractive_indices": null, "birefringence": null, "reflectance_below_the_gap": null, "electronic_polarisability_Å3_per_formula_unit": null, "static_permittivity_tensor": null, "electronic_permittivity_tensor": null, "born_charges_e": null, "infrared_active_frequencies_cm-1": null, "permittivity_that_each_adds": null, "other_optical_frequencies_cm-1": null, "highest_polar_longitudinal_frequency_cm-1": null}, "ground_state": {"method": "r²SCAN", "program": "dft", "energy_above_hull_meV_per_atom": 99, "magnetic_order": "none"}, "notes_on_the_results": {"notes": ["No permittivity is given. In r²SCAN the crystal has no gap, so it screens a steady field completely.", "The crystal has no gap in r²SCAN, and a separate run found one of 1.90 eV in HSE06."]}}